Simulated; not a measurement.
{"formula": "NaHfO(PO4)", "space_group": "C2/c", "property": "orbital make-up of the electronic states", "method": {"name": "r²SCAN, with Löwdin's projections of the states", "program": "our DFT code", "known_error": "In our tests on 61 crystals, our DFT code and VASP agreed within 0.05 eV on a centre and 1 point on a share nine times in ten, but another choice of orbitals often changes a share by 10 to 60% of itself, and typically moves a centre by 0.1 eV, or by 0.3 for an early metal's d and 0.7 for a metal's p."}, "notes": ["Our DFT code projects the states on free atoms' orbitals, made orthogonal by Löwdin's method, and our own script averages over energy, so counts and shares are approximate.", "A shell's centre is the mean energy of the middle 80% of its filled states, over all its element's atoms, and its marks are the means around their 10% and 90% points. Its count includes its share of the bonds, so a formally empty shell has one too.", "What a shell has below the lowest energy that is counted, as in the 2s bands of N, O and F, is left out, so its count can be short.", "Energies are from the valence-band top, and states are counted down to −12 eV. A shell may have gaps between its marks, so its centre is a mean and needn't be a level. Weight in a distant band can pull a mark far out, and the centre too.", "The shares of the highest filled and the lowest empty state are means over any states that are degenerate with them. Those within 0.3 eV can differ, since a flatter band nearby can outweigh that state.", "The rest of the states lies in shells that aren't named, such as most elements' outer s, or in no orbital, as between the atoms. Most metals' empty p shells aren't projected on, so their neighbours' counts and shares take in part of that weight.", "These states are calculated without spin–orbit coupling, which would split Hf 5d.", "The remaining notes are on the crystal's structure and ground state.", "The gap in r²SCAN is typically 20 to 30% too narrow, by our tests."], "structure": {"cell": {"a": 6.913, "b": 8.696, "c": 7.433, "beta": 115.38}, "sites": [["Na", "4e", 0, 0.3312, 0.25], ["Hf", "4a", 0, 0, 0], ["P", "4e", 0, 0.6754, 0.25], ["O", "4e", 0, 0.0799, 0.25], ["O", "8f", 0.0874, 0.2228, 0.6312], ["O", "8f", 0.176, 0.4315, 0.8941]], "relaxed_in": "r²SCAN", "starting_structure": "a calculated one from the Alexandria database"}, "values": {"filled_shells": {"Hf 5d": {"electrons_per_atom": 1.7, "centre_eV": -3.35, "lower_mark_eV": -6.7, "upper_mark_eV": -1.0}, "P 3p": {"electrons_per_atom": 1.0, "centre_eV": -5.6, "lower_mark_eV": -6.3, "upper_mark_eV": -3.3}, "O 2p": {"electrons_per_atom": 5.0, "centre_eV": -2.8, "lower_mark_eV": -6.3, "upper_mark_eV": -0.6}}, "shares_within_0.3_eV_of_the_valence_band_top_percent": {"O 2p": 94, "Hf 5d": 1, "the rest": 5}, "shares_within_0.3_eV_of_the_conduction_band_bottom_percent": {"Hf 5d": 79, "O 2p": 6, "P 3p": 4, "the rest": 11}, "shares_of_the_highest_filled_state_percent": {"O 2p": 95, "the rest": 5}, "shares_of_the_lowest_empty_state_percent": {"Hf 5d": 70, "O 2p": 5, "P 3p": 2, "the rest": 23}}, "ground_state": {"method": "r²SCAN", "program": "our DFT code", "energy_above_hull_meV_per_atom": 17, "magnetic_order": "none"}, "run_times": {"this_property": ["Our DFT code, r²SCAN single point with density of states (16 atoms, 100 k-points, 1,089-point k-mesh for the density of states): 43 s on 16 vCPUs (Intel Xeon)."]}}